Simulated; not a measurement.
{"formula": "RbHg2", "space_group": "Imma", "property": "relaxed structure and formation energy", "method": {"name": "r²SCAN", "program": "dft", "known_error": "On alloys and other crystals with few anions or none in our tests, it missed measured formation enthalpies by 0.05 eV per atom and volumes by 1.5% on average. Its competing phases and elements may have used one too. Put on one zero, their energies agreed within 0.13 meV per atom in nine of ten, but about one magnetic run in fifty ended in another state."}, "notes": ["A learned potential took the relaxation's first steps, and DFT finished it. No distortion of lower symmetry was looked for, except any that an order of spins or orbitals brings, so the crystal may be unstable against one.", "The values with spin–orbit coupling rest on a further run, with no atom moved. All the others leave it out.", "The hull is built from a list of measured and predicted phases of these elements, in the same method. Most of those were relaxed by a learned potential and then loosely by DFT, which in a few left the potential's cell as it was.", "The states at the Fermi level are averaged over about 0.1 eV.", "The formation energy is relative to bcc Rb and solid Hg."], "caution": "Some of these results are doubtful; see the notes after them.", "structure": {"cell": {"a": 5.357, "b": 8.371, "c": 9.297}, "sites": [["Rb", "4e", 0, 0.25, 0.0537], ["Hg", "8h", 0, 0.0629, 0.6637]], "relaxed_in": "r²SCAN", "before_relaxation": {"source": "a calculated one from the Materials Project", "space_group": "Imma", "cell": {"a": 5.407, "b": 8.457, "c": 9.22}, "sites": [["Rb", "4e", 0, 0.25, 0.052], ["Hg", "8h", 0, 0.0622, 0.6645]]}}, "values": {"formation_energy_eV_per_atom": -0.29, "energy_above_hull_meV_per_atom": 0, "cohesive_energy_eV_per_atom": 0.85, "band_gap_eV": 0.0, "states_at_fermi_level_per_eV_per_atom": 0.54, "unenhanced_sommerfeld_coefficient_mJ_per_K2_per_mol_of_atoms": 1.27, "density_g_per_cm3": 7.75, "volume_Å3_per_atom": 34.74, "magnetic_order": "none", "formation_energy_with_spin_orbit_eV_per_atom": -0.296, "band_gap_with_spin_orbit_eV": 0.0, "states_at_fermi_level_with_spin_orbit_per_eV_per_atom": 0.56, "dimensions_of_bonding": 3, "is_polar": false, "nearest_neighbours_Å": {"Hg–Hg": 3.12, "Rb–Hg": 3.7}, "neighbours": {"Rb": "12 Hg at 3.70 to 3.95 Å and 4 Rb (2 at 4.30 and 2 at 4.53 Å)", "Hg": "4 Hg (2 at 3.12, 1 at 3.13 and 1 at 3.22 Å) and 6 Rb at 3.70 to 3.95 Å"}, "lowest_mixture_of_other_formulas": [{"formula": "Rb3Hg5", "space_group": "Cmcm", "share_of_atoms": 0.727, "formation_energy_eV_per_atom": -0.282, "structure_is_by_analogy": true}, {"formula": "Rb2Hg7", "space_group": "P-3m1", "share_of_atoms": 0.273, "formation_energy_eV_per_atom": -0.248, "structure_is_from": "the Materials Project"}], "energy_above_that_mixture_meV_per_atom": -17}, "measured": ["Measured: density 8.06 g/cm³ (KHg2 type)."], "notes_on_the_results": {"notes": ["Learned potentials relaxed some other structures of this formula and put them higher, and DFT didn't calculate them, so one may still be lower. The nearest is in space group P6/mmm, and is estimated to lie about 15 meV per atom higher.", "The relaxed crystal is itself among the listed phases, one from the Materials Project, and the Materials Project or the COD lists a sample in its space group.", "No lower state came from starting with parallel spins."]}, "run_times": {"relaxation_and_ground_state": ["r²SCAN single point, 5 runs (6 atoms): from 11 s (192 k-points, spin-polarised, light settings) to 29 s (500 k-points) on 4 vCPUs, summing to 80 s.", "r²SCAN relaxation (6 atoms, 180 k-points, 5 steps): 15 s on 4 vCPUs (AMD EPYC).", "r²SCAN single point with band energies (6 atoms, 256 k-points, bands at 182 k-points): 12 s on 16 vCPUs (AMD EPYC).", "r²SCAN single point with density of states (6 atoms, 128 k-points, 1,024-point k-mesh for the density of states): 23 s on 4 vCPUs (AMD EPYC).", "r²SCAN+SOC single point with density of states (6 atoms, 128 k-points, 1,024-point k-mesh for the density of states): 20 s on 16 vCPUs (AMD EPYC).", "Together these used 16 vCPU-minutes."]}}